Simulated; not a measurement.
{"material": "A free film of wurtzite (P6₃mc) AlN with (11-20) faces, 5 layers of cations thick, at its crystal's own lattice, bare", "series": ["A free film of wurtzite (P6₃mc) AlN with (11-20) faces, at its crystal's own lattice, bare. What changes is the thickness.", "A free film of a compound in the phase wurtzite (P6₃mc) with (11-20) faces, 5 layers of cations thick, at its crystal's own lattice, bare. What changes is the compound."], "method": "Plane-wave PAW DFT in VASP 6.6.1, with static nuclei and a 600 eV cutoff, on a neutral periodic film of Al10N10 with 14 Å of vacuum and a dipole correction. It was cut from the crystal's r²SCAN+rVV10 structure (indexed on a cell of 3.102, 3.102 and 4.970 Å at 90.0°, 90.0° and 120.0°), with a face of 4.970 × 5.372 Å at 90.0°. Energies are on a 2×3 k-mesh that is shifted off Γ. Levels are on a 4×4 one with Γ, which can miss a band's edge, and so are HSE06's energies, as differences from r²SCAN+rVV10's. One-shot HSE06 is HSE06's energy and levels on r²SCAN+rVV10's orbitals, without self-consistency. There is no vibrational energy, substrate or electrode. The learned potential PET-MAD, with an electrostatic term of ours, relaxed 178 arrangements of a face on 1 cut between the layers of cations, with the inside held, and then 10 whole films. With its steps, r²SCAN+rVV10 relaxed 1 structure. No larger cell was searched, and no other phase unless the film fell into it. Every atom was free, with no symmetry. The other functionals' values are single points on that structure and on its crystal's. By our own marks, a film keeps its phase if at most a twentieth of its middle layers' bonds break, as few are new, and as vectors they lie within 0.28 Å of the crystal's on average. A bond that moves by over 1.2 Å counts as broken.", "known_errors": ["r²SCAN+rVV10's bare surface energies, as means over Wulff shapes, against 17 measured on oxides, nearly all by calorimetry on powders: 28% off on average (our mark is 25%), and 7 are too large in size; the changes between them are 79% off (mark 50%), and 37 of 49 go the right way. This missed our marks. The measurements disagree too: monoclinic ZrO2 has 3.45 J/m² by its heat of solution (Radha et al., 2009), and 1.93 by that of adsorbing water (Drazin and Castro, 2015).", "r²SCAN+rVV10's shifts of the outer atoms, against 18 from diffraction on TiO2, Al2O3, MgO and ZnO: 64% off on average (our mark is 40%), and 12 are too large in size; 16 of 18 have the right sign. This missed our marks.", "The crystals' ionisation energies in HSE06, one-shot or self-consistent, against 9 from photoemission on oxides and GaN: 7% off on average (our mark is 10%), and 3 are too large in size; the changes between them are 71% off (mark 50%), and 24 of 27 go the right way. This missed our marks.", "A search with twice the effort, from another seed, found a lower form, by over 0.02 J/m², in 0 of 40 bare films that keep their phase. The largest gain was 0.00 J/m², or 0% of their mean surface energy.", "The records give the forms so found, but a film with no such start may have missed as much.", "In PBEsol, Quantum ESPRESSO's energies for each area differ from VASP's by 1.1% on average, in 82 of our bare films.", "On average over the 39 of our bare AlN films that had both, one-shot HSE06 differs from self-consistent HSE06 by 0.2% in the energy for each area, +0.12 eV (+1.9%) in the ionisation energy and +0.01 eV (+0.3%) in the gap."], "thickness_at_the_crystal's_density_nm": 0.78, "r²SCAN+rVV10_phase": "Of the 24 bonds that its middle has as cut, it has broken 0, and it has made 0 new. As vectors they lie 0.07 Å from the crystal's. The coordination there is 4.0. So it keeps its phase.", "energies": {"about": "The film's energy over that of its crystal, for the area of its two faces, so it's their mean.", "surface_energy_J_per_m2": {"r²SCAN+rVV10": 2.743, "r²SCAN": 2.549, "PBEsol": 2.45, "LDA": 2.587, "one-shot HSE06": 2.458, "HSE06": 2.452, "spread_as_percent_of_the_main_value": 11}, "the_compound's_usual_phase": "wurtzite (P6₃mc)", "the_film's_energy_over_that_phase's_crystal_meV_per_cation": {"r²SCAN+rVV10": 914.1, "r²SCAN": 849.5, "PBEsol": 816.4, "LDA": 862.1, "one-shot HSE06": 819.3, "HSE06": 817.3}}, "r²SCAN+rVV10_stress": {"about": "The film's stress beyond its crystal's, as the mean of its two faces. It's positive where a face would shrink, and x is along the cell's first axis.", "surface_stress_N_per_m": {"xx": -0.74, "yy": -0.73, "xy": 0.0}}, "r²SCAN+rVV10_polarisation": {"cations'_mean_shift_against_the_anions_along_x_y_and_the_normal_A": {"in_the_crystal": [0.588, 0.0, 0.0], "in_the_film's_middle": [0.588, 0.0, 0.0]}, "about_that_shift": "The film's is the crystal's, plus the mean change in each middle cation's offset from the centre of the 5 anions that are its nearest in the unstrained crystal.", "that_shift_in_the_middle_along_the_crystal's_as_percent_of_it": 100}, "levels_eV": {"the_top's_vacuum_over_the_bottom's": {"r²SCAN+rVV10": 0.0, "r²SCAN": 0.0, "PBEsol": 0.0, "LDA": 0.0, "HSE06": 0.0}, "about_the_edges": "Against the vacuum beside each face. The film's own edges are its last filled and first empty levels, wherever in the film they lie. The crystal's edges are those of the bulk, placed by the mean potential at the middle layers' cations, so they leave out surface states and confinement.", "the_film's_own_edges": {"r²SCAN+rVV10": {"top": {"ionisation_energy": 5.87, "electron_affinity": 2.62}, "bottom": {"ionisation_energy": 5.87, "electron_affinity": 2.62}, "gap": 3.25}, "one-shot HSE06": {"top": {"ionisation_energy": 6.45, "electron_affinity": 2.48}, "bottom": {"ionisation_energy": 6.45, "electron_affinity": 2.48}, "gap": 3.96}, "HSE06": {"top": {"ionisation_energy": 6.34, "electron_affinity": 2.37}, "bottom": {"ionisation_energy": 6.34, "electron_affinity": 2.37}, "gap": 3.98}}, "the_crystal's_edges": {"r²SCAN+rVV10": {"top": {"ionisation_energy": 6.37, "electron_affinity": 1.45}, "bottom": {"ionisation_energy": 6.37, "electron_affinity": 1.45}, "gap": 4.92}, "one-shot HSE06": {"top": {"ionisation_energy": 6.93, "electron_affinity": 1.33}, "bottom": {"ionisation_energy": 6.93, "electron_affinity": 1.33}, "gap": 5.6}, "HSE06": {"top": {"ionisation_energy": 6.81, "electron_affinity": 1.17}, "bottom": {"ionisation_energy": 6.81, "electron_affinity": 1.17}, "gap": 5.64}}}, "r²SCAN+rVV10_structure": {"about": "Coordinations are Hoppe's effective ones, with their weighted bond lengths. An anion's charge is Bader's, with its hydrogens'. A face's anions are those down to 1.2 Å under its outer layer of cations.", "space_group_within_0.05_A": "Pmc2_1", "its_cut_leaves_two_like_faces": true, "the_crystal": {"coordination": 4.0, "bond_A": 1.888, "bader_charge_e": 2.41, "anions": ["2 N on 4 cations at 1.89 Å, -2.41 e"]}, "layers_of_cations_from_the_top": {"coordination": [3.0, 4.0, 4.0, 4.0, 3.0], "bond_A": [1.807, 1.883, 1.899, 1.883, 1.807], "bader_charge_e": [2.35, 2.42, 2.41, 2.42, 2.35]}, "spacings_between_them_A": [1.325, 1.595, 1.596, 1.325], "their_changes_from_the_crystal's_percent": [-14.6, 2.9, 2.9, -14.6], "each_face's_anions_and_any_foreign_ones_inside": {"top": ["2 N on 3 cations at 1.81 Å, -2.35 e"], "bottom": ["2 N on 3 cations at 1.81 Å, -2.35 e"]}, "cell_A": [[4.97, 0.0, 0.0], [0.0, 5.372, 0.0], [0.0, 0.0, 20.2]], "fractional_positions": {"N": "0.3744 0.3324 0.6530; 0.8744 0.6672 0.6530; 0.3793 0.8327 0.5773; 0.8793 0.1668 0.5772; 0.3828 0.3295 0.5000; 0.8828 0.6701 0.5000; 0.8793 0.1669 0.4228; 0.3793 0.8327 0.4228; 0.3743 0.3323 0.3470; 0.8743 0.6672 0.3470", "Al": "0.5188 0.6367 0.6446; 0.0187 0.3628 0.6446; 0.4978 0.1641 0.5790; 0.9979 0.8355 0.5790; 0.9998 0.3348 0.5000; 0.4998 0.6648 0.5000; 0.4978 0.1641 0.4210; 0.9978 0.8355 0.4210; 0.5187 0.6367 0.3554; 0.0188 0.3629 0.3554"}}, "run_times": ["a crystal's r²SCAN+rVV10 relaxation in VASP, with steps from PET-MAD (4 atoms): 162 s on 8 vCPUs (AMD EPYC).", "a search of the faces with the learned potential PET-MAD, 2 runs (20 atoms): 67 to 86 s each on 16 vCPUs (AMD EPYC, Intel Xeon).", "a film's r²SCAN+rVV10 relaxation in VASP, with steps from PET-MAD (20 atoms): 185 s on 16 vCPUs (Intel Xeon).", "a film's single points in VASP, in r²SCAN+rVV10, r²SCAN, PBEsol and the LDA, with Bader's charges by critic2 (20 atoms): 277 s on 16 vCPUs (AMD EPYC).", "a film's one-shot HSE06 single point in VASP, after one in r²SCAN+rVV10 (20 atoms): 191 s on 16 vCPUs (AMD EPYC).", "a film's HSE06 single point in VASP, after one in r²SCAN+rVV10 (20 atoms): 705 s on 32 vCPUs (Intel Xeon).", "a crystal's single points in VASP, in r²SCAN+rVV10, r²SCAN, PBEsol and the LDA, with Bader's charges by critic2, 2 runs (4 atoms): 127 to 229 s each on 8 vCPUs (AMD EPYC, Intel Xeon).", "a crystal's one-shot HSE06 single point in VASP, after one in r²SCAN+rVV10, 2 runs (4 atoms): 73 to 125 s each on 8 vCPUs (AMD EPYC, Intel Xeon).", "a crystal's HSE06 single point in VASP, after one in r²SCAN+rVV10 (4 atoms): 448 s on 32 vCPUs (AMD EPYC).", "a crystal's HSE06 single point in VASP, after one in r²SCAN+rVV10 (4 atoms): 232 s on 16 vCPUs (AMD EPYC)."]}